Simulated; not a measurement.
{"reaction": "BF3 → BF2 + F", "what": "Loss of F from boron trifluoride as a radical, in the gas", "about": "Each species is calculated as one uncharged molecule in vacuum, in its lowest form found, whatever its form in a real solid, liquid or vapour. Molecules are chosen to fill series, and some have never been made.", "series": ["Loss of F from MF3 as a radical, in the gas", "Loss of X from BF2X as a radical, in the gas", "Loss of X from BX3 as a radical, in the gas", "Loss of F from BF2Z as a radical, in the gas", "Loss of F from BFZ2 as a radical, in the gas", "Loss of F from BFₙMe₃₋ₙ as a radical, in the gas", "Loss of F from BFₙ(OH)₃₋ₙ as a radical, in the gas", "Loss of F from BFₙCl₃₋ₙ as a radical, in the gas", "Loss of F from BFₙH₃₋ₙ as a radical, in the gas", "Loss of F from BFₙ as a radical, in the gas"], "method": {"program": "The DFT code, in Gaussian basis sets, with all electrons and scalar relativity (X2C).", "structures": "Shapes, conformers and spins were searched with the learned potential OrbMol-v2. The lowest few of each spin were then relaxed in PBE0-D3(BJ), which also gave the harmonic vibrations. That used x2c-TZVPPall on C and H, and the energies' basis on other atoms.", "energies": "Single points on those structures, each with a search for lower electronic states, in x2c-TZVPPall (quadruple zeta from K on) with added diffuse functions, and with no counterpoise correction. Open shells are unrestricted, and so is a singlet where that lowers it. Each species has the spin that is lowest in ωB97M-V, which is the main method. ωB97M(2) is a double hybrid.", "CCSD(T)": "On restricted Hartree–Fock orbitals, in x2c-TZVPPall, plus MP2's change on going to x2c-QZVPPall with added diffuse functions. Hf to Hg instead have cc-pwCVTZ-PP and cc-pwCVQZ-PP, with core potentials. The valence is correlated, with any shells just under it, and the rest is frozen. It isn't extrapolated to a complete basis.", "thermal_terms": "An ideal gas at 1 bar, of rigid rotors with PBE0-D3(BJ)'s unscaled harmonic vibrations. The entropy of modes under about 100 cm⁻¹ is damped by Grimme's formula. Only one conformer counts, so entropies and free energies of floppy molecules are rough. All the methods share these terms, and the spin–orbit shift.", "charges_and_bond_orders": "Intrinsic charges and spin populations come from the DFT code's own form of intrinsic atomic orbitals, and bond orders are Wiberg–Mayer indices in similar orbitals.", "spin_orbit_coupling": "Only degenerate radicals' first-order lowering is counted, from their PBE0 orbitals, or for a free atom from the DFT code's built-in PBE atom."}, "check_against_measurements": "This reaction counts as unchecked, as the check had too few cases like it. On 36 measured main-group bond enthalpies (nearly all to H, halogens or alkyls, and none of them to Ga or In), ωB97M-V is off by a mean of 10 kJ/mol (3.1%), and passes the marks that were set beforehand.", "check_of_the_search": "Of 139 random reactions that were searched again, with 2.5 times the effort and other random starts, 0 of 263 species and 2 of 32 saddles came out over 4 kJ/mol lower. The largest fall in a barrier was 41 kJ/mol (13%). The reaction enthalpies moved by a mean of 0.1 kJ/mol (0.04%). That leaves out 1 whose repeat hadn't ended.", "products_less_reactants": {"enthalpy_at_298_K_kJ_per_mol": {"ωB97M-V": 712.7, "PBE0-D3(BJ)": 691.0, "r²SCAN-D4": 692.6, "ωB97M(2)": 705.4, "CCSD(T)": 710.5}, "agreement": "The 5 values agree on its sign. They span 22 kJ/mol, or 3% of ωB97M-V's.", "its_parts_kJ_per_mol": {"ωB97M-V electronic energy": 723.2, "spin–orbit shift": -1.7, "PBE0-D3(BJ) zero-point energy": -14.1, "heating to 298 K": 5.4}, "PBE0-D3(BJ)_entropy_at_298_K_J_per_mol_K": 151, "ωB97M-V_Gibbs_energy_at_1_bar_kJ_per_mol": {"298 K": 668, "500 K": 637, "700 K": 606}, "D3(BJ)_dispersion's_part_of_PBE0's_value_kJ_per_mol": 0.9}, "the_broken_bond_in_PBE0-D3(BJ)": {"ligand": "F", "distances_Å": {"B–F": 1.311}, "bond_order": 0.97, "relaxed_force_constant_N_per_m": 722, "ligand's_intrinsic_charge_e": -0.36, "ligand's_Bader_charge_e": -0.83, "electronic_energy_to_part_the_unrelaxed_fragments_kJ_per_mol": 701, "their_relaxation_afterwards_kJ_per_mol": {"the rest": 0, "the ligand": 0}}, "ceilings_on_the_rate": {"method": "A rough ceiling, as no path was searched: the equilibrium constant, times the rate at which the two products would rejoin if every collision of hard spheres 5 Å across did so, and at most kT/h. A barrier to rejoining, a change of spin or the need to line up makes the real rate lower, perhaps by powers of ten. It's the forward rate alone, in the high-pressure limit, so a small molecule at a reactor's pressure can be far slower, and a surface far faster. The rates aren't checked against measurements, and an error of 10 kJ/mol changes one 8-fold at 300 °C. The methods share their entropies, whose error can be tenfold too, and isn't in the spread.", "200 °C": {"log10_of_the_rate_per_s": {"ωB97M-V": -60.8, "PBE0-D3(BJ)": -58.4, "r²SCAN-D4": -58.5, "ωB97M(2)": -59.9, "CCSD(T)": -60.5}, "spread_across_methods_in_powers_of_ten": 2.4, "in_ωB97M-V": {"set_by": "the products' parting", "ΔH_kJ_per_mol": 714, "log10_of_the_prefactor_of_exp(−ΔH/RT)_per_s": 18.1}}, "300 °C": {"log10_of_the_rate_per_s": {"ωB97M-V": -47.0, "PBE0-D3(BJ)": -45.1, "r²SCAN-D4": -45.2, "ωB97M(2)": -46.4, "CCSD(T)": -46.8}, "spread_across_methods_in_powers_of_ten": 2.0, "in_ωB97M-V": {"set_by": "the products' parting", "ΔH_kJ_per_mol": 715, "log10_of_the_prefactor_of_exp(−ΔH/RT)_per_s": 18.1}}, "400 °C": {"log10_of_the_rate_per_s": {"ωB97M-V": -37.4, "PBE0-D3(BJ)": -35.7, "r²SCAN-D4": -35.8, "ωB97M(2)": -36.8, "CCSD(T)": -37.2}, "spread_across_methods_in_powers_of_ten": 1.7, "in_ωB97M-V": {"set_by": "the products' parting", "ΔH_kJ_per_mol": 715, "log10_of_the_prefactor_of_exp(−ΔH/RT)_per_s": 18.1}}}, "species": [{"species": "BF3", "name": "boron trifluoride", "formula": "BF3", "spin": "singlet", "starts_relaxed": {"by the learned potential": 16, "by DFT, until clearly higher": 3}, "in_PBE0-D3(BJ)": {"bonds_to_the_centre": [{"ligand": "F", "count": 3, "distances_Å": {"B–F": 1.311}, "bond_order": 0.97, "relaxed_force_constant_N_per_m": 722, "ligand's_intrinsic_charge_e": -0.36}], "angles_degrees": {"F–B–F": [120]}, "centre's_charge_e": {"intrinsic": 1.07, "Bader": 2.48}, "dipole_moment_D": 0.0, "highest_filled_level_eV": -12.24, "orbital_gap_eV": 11.96, "zero_point_energy_kJ_per_mol": 32.9, "entropy_at_298_K_J_per_mol_K": 255, "strongest_harmonic_infrared_bands_[cm⁻¹,km/mol]": [[474, 25], [690, 97], [1481, 890]], "atoms_Å": "B 0.000 0.000 0.000; F -0.401 -1.175 -0.421; F -0.479 1.091 -0.547; F 0.880 0.084 0.968"}}, {"species": "BF2", "name": "boron difluoride", "formula": "BF2", "spin": "doublet", "⟨S²⟩_in_ωB97M-V": 0.751, "starts_relaxed": {"by the learned potential": 8, "by DFT, until clearly higher": 3}, "in_PBE0-D3(BJ)": {"bonds_to_the_centre": [{"ligand": "F", "count": 2, "distances_Å": {"B–F": 1.306}, "bond_order": 1.06, "relaxed_force_constant_N_per_m": 706, "ligand's_intrinsic_charge_e": -0.33}], "angles_degrees": {"F–B–F": [121]}, "centre's_charge_e": {"intrinsic": 0.66, "Bader": 1.71}, "centre's_intrinsic_spin_population": 0.91, "dipole_moment_D": 0.26, "highest_filled_level_eV": -7.28, "orbital_gap_eV": 5.02, "zero_point_energy_kJ_per_mol": 18.8, "entropy_at_298_K_J_per_mol_K": 247, "strongest_harmonic_infrared_bands_[cm⁻¹,km/mol]": [[521, 23], [1172, 109], [1442, 375]], "atoms_Å": "B 0.000 0.000 0.000; F 0.551 0.352 -1.131; F 0.656 -0.706 0.882"}}, {"species": "F", "name": "fluorine atom", "formula": "F", "smiles": "[F]", "spin": "doublet", "⟨S²⟩_in_ωB97M-V": 0.752}], "run_times": ["search over shapes, conformers and spins, with the learned potential OrbMol-v2, 2 runs (3 to 4 atoms): 7 to 10 s each on 4 vCPUs (AMD EPYC).", "PBE0-D3(BJ) relaxations and vibrations, in the DFT code, 3 runs (1 to 4 atoms): 4 to 16 s each on 4 vCPUs (AMD EPYC).", "single points in four functionals, with PBE0's charges and bond orders, in the DFT code, 3 runs (1 to 4 atoms): 3 to 11 s each on 4 vCPUs (AMD EPYC).", "CCSD(T) in a triple-zeta basis, and MP2 in a quadruple-zeta one, in the DFT code, 3 runs (1 to 4 atoms): 4 to 6 s each on 4 vCPUs (AMD EPYC).", "PBE0-D3(BJ) single points of the two unrelaxed fragments, in the DFT code (3 atoms): 4 s on 4 vCPUs (AMD EPYC)."]}